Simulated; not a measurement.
{"formula": "C5H5CuIN3O", "space_group": "C2/c", "property": "spin–orbit splittings at the band edges", "method": {"name": "r²SCAN with spin–orbit coupling", "program": "dft", "known_error": "In our tests on 11 semiconductors with no atom heavier than tellurium, r²SCAN's split-off energies were typically 5% under the measured ones (in Carrier and Wei, arXiv:cond-mat/0403409), while its gaps are usually too narrow, and its spin splittings have had only one test against measurement (Sakano et al., arXiv:1205.3005)."}, "notes": ["The bands, and so the gap, were made self-consistent with spin–orbit coupling, with no atom moved.", "The crystal has an inversion, which with time reversal keeps every level twofold, so no band's spins are split.", "Coordinates of k are in the reciprocal axes of the conventional cell.", "The remaining notes are on the crystal's structure and ground state.", "r²SCAN binds monovalent Cu in halides too weakly against divalent Cu and the metal, by 0.3 to 0.5 eV for each Cu atom in our tests against measurement. So it makes the real CuCl, CuBr and CuI unstable, and halides with less Cu too stable.", "r²SCAN+rVV10 puts Cu's and Ag's filled d levels too high, so such a compound's gap is typically 0.6 to 1.1 eV too narrow, and can close."], "structure": {"cell": {"a": 29.19, "b": 3.965, "c": 14.277, "beta": 110.74}, "sites": [["Cu", "8f", 0.2314, 0.1709, 0.2889], ["C", "8f", 0.0467, 0.259, 0.6211], ["C", "8f", 0.0819, 0.0797, 0.7099], ["C", "8f", 0.101, 0.1863, 0.3598], ["C", "8f", 0.1293, 0.0313, 0.712], ["C", "8f", 0.1483, 0.2429, 0.3616], ["O", "8f", 0.0627, 0.4007, 0.5615], ["N", "8f", -0.0003, 0.2539, 0.6118], ["N", "8f", 0.0673, 0.0287, 0.2836], ["N", "8f", 0.1626, 0.134, 0.2873], ["H", "8f", 0.0117, 0.1336, 0.8376], ["H", "8f", 0.0249, 0.3705, 0.9495], ["H", "8f", 0.0903, 0.2693, 0.4217], ["H", "8f", 0.1403, 0.1238, 0.6518], ["H", "8f", 0.1751, 0.3772, 0.4227], ["I", "8f", 0.2204, 0.1664, 0.0998]], "relaxed_in": "r²SCAN+rVV10", "starting_structure": "a measured one from the Crystallography Open Database"}, "values": {"r²SCAN_gap_without_the_coupling_eV": 0.71, "r²SCAN_gap_with_the_coupling_eV": 0.67, "valence_top_at": "Γ", "conduction_bottom_at": "near k = (0.03, 0.44, 0)", "valence_spin_splitting_meV": 0, "valence_spin_splitting_coefficient_α_eV_Å": 0, "conduction_spin_splitting_meV": 0, "conduction_spin_splitting_coefficient_α_eV_Å": 0}, "ground_state": {"method": "r²SCAN+rVV10", "program": "dft", "energy_above_hull_meV_per_atom": 188, "magnetic_order": "none"}, "notes_on_the_results": {"notes": ["Without the coupling, neither edge is a threefold level that lies clear of the other bands, so no split-off energy is given."]}, "run_times": {"this_property": ["r²SCAN single point, 2 runs (64 atoms): 10 s (20 k-points) and 27 s (48 k-points) on 16 vCPUs (AMD EPYC).", "r²SCAN single point with band energies, 2 runs (64 atoms, 40 k-points): 27 s (bands at 38 k-points) and 50 s (bands at 83 k-points) on 16 vCPUs (AMD EPYC).", "r²SCAN+SOC single point with band energies (64 atoms, 40 k-points, with a search for the band edges over many further k-points): 72 s on 16 vCPUs (AMD EPYC).", "Together these used 50 vCPU-minutes."]}}